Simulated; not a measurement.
{"formula": "BaHf(PO4)2", "space_group": "C2/m", "property": "point defect", "of": {"defect": "O vacancy", "site": ["O", "4i", 0.313, 0, 0.8991]}, "method": {"name": "HSE06 supercell at one k-point, with the atoms held where r²SCAN left them after a search in PBEsol, and corrected for its size", "program": "VASP 6.6.1, with our DFT code for the band gap and the permittivities, and pydefect 0.10.1 for the correction", "known_error": "Seven anion vacancies' levels were 0.5 eV from measured ones on average."}, "notes": ["Only the nearest neighbours are listed, so longer bonds may be left out.", "The remaining notes are on the crystal's structure and ground state.", "The gap in r²SCAN is typically 20 to 30% too narrow, by our tests."], "caution": "Some of these results are doubtful; see the notes after them.", "structure": {"cell": {"a": 8.546, "b": 5.313, "c": 7.892, "beta": 93.46}, "sites": [["Ba", "2a", 0, 0, 0], ["Hf", "2c", 0, 0, 0.5], ["P", "4i", 0.3636, 0, 0.719], ["O", "4i", 0.2282, 0, 0.5828], ["O", "4i", 0.313, 0, 0.8991], ["O", "8j", 0.0349, 0.2637, 0.3111]], "relaxed_in": "r²SCAN", "starting_structure": "a calculated one from the Materials Project"}, "values": {"host_band_gap_eV": 6.82, "stable_charges": [2, 0], "further_charges_may_be_stable": true, "transition_levels": [{"charges": "+2/0", "above_valence_band_eV": 3.01, "below_conduction_band_eV": 3.81}]}, "ground_state": {"method": "r²SCAN", "program": "our DFT code", "energy_above_hull_meV_per_atom": 0, "magnetic_order": "none"}, "notes_on_the_results": {"notes": ["Charges from +2 to 0 were calculated, in a supercell of 48 atoms whose images lie 9.5 Å apart. There, at one mean-value k-point, away from Γ, VASP relaxed about 14 defect structures with PBEsol, and then, with r²SCAN, the best at each charge that the defect held. A relaxation stops, often at its first step in the second functional, once it is predicted to gain under 4 meV more in the first or 8 meV in the second, and that gain is counted. One that runs out of steps may have up to 50 meV left. The size correction (after Kumagai and Oba) uses a static permittivity of 8.1 to 17.8 by axis. Of the two sites on which it settled, it is on the one that is lowest at a charge of +2, by 0.63 eV in PBEsol. Its other charges were started only there, and on another site its levels may differ.", "VASP then ran HSE06 on three of the defect's structures and on the perfect cell, with the atoms held. Those are the states that were stable in r²SCAN or might become so, and the hybrid hasn't tested any other charge. The valence-band top is the perfect cell's highest level, moved by r²SCAN's step from its k-point to the true top, and the gap of 6.8 eV is HSE06's by our DFT code. These values leave out spin–orbit coupling, which narrows the ground state's gap by 0.02 eV.", "As the Fermi level rises through the gap, the defect's charge goes from +2 to 0. (+2/0) lies 3.01 eV above the valence-band top and 3.81 eV below the conduction-band bottom. It takes more than one electron at once (negative U), and there the charge +1 lies 0.34 eV higher. No negative state was found to be stable in the gap.", "Counting from the valence-band top, the study from r²SCAN's energies, in the same gap, has (+2/0) at 2.88 eV.", "At a charge of +2, one P atom nearby moves 1.1 Å away from the site, and then has 4 O at 1.48 to 1.66 Å. At a charge of 0, its nearest P (at first 1.51 Å away) moves about 0.1 Å inwards.", "Where this defect's charge is +2, an atom has left its site, or a carrier lies some way off, so the defect has no clear centre. The size correction's point charge is then put at whichever of several places, among the defect's parts, makes the correction largest. One point charge describes so extended a defect only roughly, so that energy and its levels are less sure.", "At a charge of +2, +1 and 0 at least one starting structure didn't settle, or rearranged the whole cell, and is left out. It didn't settle on every site, so a lower one may have been missed. No run was made at a negative charge, since the search stops where PBEsol shows no level of the defect's own for more electrons, so such a state isn't ruled out.", "HSE06 often makes so wide a gap too narrow, by a few tenths of an eV or, in the widest, by over 2 eV, so levels may lie further from one edge or both than is given, and one just inside the true gap may be missed.", "At +2 the search also started with the cation that has lost its O bonded to another anion nearby. The sites were compared without such starts, which only the reported one had. Where that left a charge with several likely forms, r²SCAN relaxed each, and chose among them. A lower form that none of the starts leads to isn't ruled out."]}, "run_times": {"this_property": ["Our DFT code, r²SCAN single point (12 atoms, 48 k-points): 9 s on 4 vCPUs (AMD EPYC).", "Our DFT code, HSE06 single point with band energies (12 atoms, 30 k-points, bands at 3 k-points): 56 s on 16 vCPUs (AMD EPYC).", "Our DFT code, r²SCAN single point with band energies (12 atoms, 108 k-points, bands at 4 k-points): 10 s on 4 vCPUs (AMD EPYC).", "Our DFT code, r²SCAN DFPT Γ-point phonons, permittivity and Born charges with their ground state (12 atoms, 48 k-points, further k-points of its own for the field's response): 26 s on 16 vCPUs (AMD EPYC).", "pydefect, finite-size charge corrections, 17 runs: 2 to 4 s each on 4 vCPUs, summing to 47 s.", "Its runs, timed or not, include those on the perfect crystal, and the semilocal search for the defect's structures."]}}